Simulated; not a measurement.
{"formula": "Tl2Au2P2Se6", "space_group": "C2/m", "property": "effective masses", "method": {"name": "r²SCAN+rVV10 without spin–orbit coupling or phonons, as the bare bands' conductivity masses, averaged over each edge's carriers at 300 K", "program": "The DFT code and BoltzTraP2 26.3.1", "known_error": "In our tests against HSE06 with spin–orbit coupling, r²SCAN's mean masses were 8% off for the electrons of 12 semiconductors and 13% off for the holes of nine, which were mostly too light."}, "notes": ["A carrier's mass is the harmonic mean over directions.", "The distance to the next band is the least at one k-point, among the states within 0.1 eV of the edge.", "Spin–orbit coupling on its heavy atoms can change the masses markedly.", "Coordinates of k are in the reciprocal axes of the conventional cell.", "The remaining notes are on the crystal's structure and ground state.", "Without spin–orbit coupling, a narrow gap in r²SCAN+rVV10 of a compound of Sb, Te, Hg or Tl can be too wide as well as too narrow."], "structure": {"cell": {"a": 12.248, "b": 7.163, "c": 8.363, "beta": 121.6}, "sites": [["Tl", "4i", 0.2186, 0, 0.7731], ["Au", "4g", 0, 0.2673, 0], ["P", "4i", 0.4664, 0, 0.3463], ["Se", "4i", 0.2598, 0, 0.1826], ["Se", "8j", 0.0604, 0.2435, 0.3262]], "relaxed_in": "r²SCAN+rVV10", "starting_structure": "a measured one from the Crystallography Open Database"}, "values": {"electron_mass_mₑ": 0.3, "electron_masses_by_direction_mₑ": {"along b": 0.19, "at 14° from the normal to the bc plane": 0.33, "at 14° from c": 0.52}, "electron_density_of_states_mass_mₑ": 0.49, "effective_density_of_conduction_states_at_300_K_per_cm3": 8.6e+18, "conduction_bottom_at": "near k = (0.34, 0, −0.49)", "distance_to_the_next_conduction_band_eV": 0.29, "hole_mass_mₑ": 0.83, "hole_masses_by_direction_mₑ": {"along b": 0.53, "at 11° from [101]": 0.7, "at 14° from [10−1]": 3.1}, "hole_density_of_states_mass_mₑ": 1.4, "effective_density_of_valence_states_at_300_K_per_cm3": 4e+19, "valence_top_at": "zone-boundary point k = (1, 0, −0.5)", "distance_to_the_next_valence_band_eV": 0.22}, "ground_state": {"method": "r²SCAN+rVV10", "program": "dft", "energy_above_hull_meV_per_atom": 0, "magnetic_order": "none"}, "run_times": {"this_property": ["r²SCAN+rVV10 single point with band energies, 6 runs (12 atoms, 36 k-points): from 10 s (bands at 48 k-points) to 23 s (bands at 320 k-points) on 16 vCPUs (AMD EPYC), summing to 1.9 min.", "r²SCAN+rVV10 single point with band energies (12 atoms, 36 k-points, bands at 1 k-point): 11 s on 4 vCPUs (AMD EPYC).", "BoltzTraP2, band interpolation and Boltzmann transport (12 atoms, 4 bands, 798 irreducible k-points): 23 s on 4 vCPUs (AMD EPYC).", "Together these used 33 vCPU-minutes."]}}